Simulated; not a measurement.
{"formula": "Ca5PdGa2", "space_group": "I4/mcm", "property": "orbital make-up of the electronic states", "method": {"name": "r²SCAN, with Löwdin's projections of the states", "program": "our DFT code", "known_error": "In our tests on 61 crystals, our DFT code and VASP agreed within 0.05 eV on a centre and 1 point on a share nine times in ten, but another choice of orbitals often changes a share by 10 to 60% of itself, and typically moves a centre by 0.1 eV, or by 0.3 for an early metal's d and 0.7 for a metal's p."}, "notes": ["Our DFT code projects the states on free atoms' orbitals, made orthogonal by Löwdin's method, and our own script averages over energy, so counts and shares are approximate.", "A shell's centre is the mean energy of the middle 80% of its filled states, over all its element's atoms, and its marks are the means around their 10% and 90% points. Its count includes its share of the bonds, so a formally empty shell has one too.", "Energies are from the Fermi level, and states are counted down to −12 eV, or −17 for Ga 4s and Ga 4p. A shell may have gaps between its marks, so its centre is a mean and needn't be a level. Weight in a distant band can pull a mark far out, and the centre too.", "Densities of states are of both spins, and are converged to about 5%, except beside narrow peaks and in dips. Those at the Fermi level are averaged over about 0.1 eV, so beside a steep edge they take in its tail.", "The rest of the states lies in shells that aren't named, such as most elements' outer s, or in no orbital, as between the atoms. Most metals' empty p shells aren't projected on, so their neighbours' counts and shares take in part of that weight.", "The empty d shell of Ca is projected on for the shares, and not for the counts.", "The d shell of Ca is wide enough to take in part of the neighbours' states, so its weight at the Fermi level can be too high."], "structure": {"cell": {"a": 7.814, "c": 14.674}, "sites": [["Ca", "4c", 0, 0, 0], ["Ca", "16l", 0.1749, 0.6749, 0.1457], ["Pd", "4a", 0, 0, 0.25], ["Ga", "8h", 0.3862, 0.8862, 0]], "relaxed_in": "r²SCAN", "starting_structure": "a calculated one from the Alexandria database"}, "values": {"filled_shells": {"Pd 4d": {"electrons_per_atom": 9.7, "centre_eV": -2.47, "lower_mark_eV": -2.6, "upper_mark_eV": -2.2}, "Ga 4s": {"electrons_per_atom": 1.5, "centre_eV": -5.84, "lower_mark_eV": -7.4, "upper_mark_eV": -2.5}, "Ga 4p": {"electrons_per_atom": 3.2, "centre_eV": -1.33, "lower_mark_eV": -4.0, "upper_mark_eV": -0.2}}, "states_at_the_fermi_level_per_eV_per_atom": 0.65, "mean_states_per_eV_per_atom_in_ranges_from_the_fermi_level": {"−1.5 to 0 eV": 0.57, "−0.3 to 0 eV": 0.76, "0 to 0.3 eV": 0.6, "0 to 1.5 eV": 0.7}, "shares_at_the_fermi_level_percent": {"Ca 3d": 46, "Ga 4p": 33, "Pd 4d": 2, "Ga 4s": 1, "the rest": 18}, "states_at_the_fermi_level_per_eV_per_atom_of_its_element": {"Ca 3d": 0.48, "Pd 4d": 0.1, "Ga 4s": 0.035, "Ga 4p": 0.85}}, "ground_state": {"method": "r²SCAN", "program": "our DFT code", "energy_above_hull_meV_per_atom": 61, "magnetic_order": "none"}, "notes_on_the_results": {"notes": ["Within 1.5 eV of the Fermi level the density of states, per eV and atom and averaged over about 0.1 eV, is highest (0.99) at +1.40 eV. Within 1.5 eV of the Fermi level it is lowest (0.33) at −1.25 eV."]}, "run_times": {"this_property": ["Our DFT code, r²SCAN single point with density of states, 2 runs (16 atoms, 5×5×5 k-mesh, 10×10×10 k-mesh for the density of states): 53 to 80 s each on 16 vCPUs (Intel Xeon).", "Of these, the runs added for the analysis of the shells (methods run: r²SCAN) used 14 vCPU-minutes.", "Of these, the runs added for the analysis of the Fermi level (methods run: r²SCAN) used 21 vCPU-minutes.", "A calculation may also rest on runs that weren't added for it."]}}